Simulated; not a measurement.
{"film": "Ni2Si", "face": "δ-Ni₂Si(100)", "precursor": "Ni(iPr-amd)2", "co_reactants": ["Si2Cl6", "H2"], "abbreviations": {"HiPr-amd": "N,N'-diisopropylacetamidine, C8H18N2", "iPr-amd": "N,N'-diisopropylacetamidinate, C8H17N2"}, "about": "A calculated cycle of thermal atomic layer deposition (ALD), in growth on one face of the film itself, so it says nothing of nucleation on another material. Its values are calculated, and use a measurement only where they say so. The precursor and the process may never have been tried, and volatility wasn't calculated. * marks an adsorbed species, (g) a gas and (s) a solid. Formulas show which atoms are joined, and no multiple bonds.", "caveat": "In rev-vdW-DF2's tests of this slab with Cl, CO and an adatom, a finer k-mesh than the energies' moved an energy of adsorption by up to 0.007 eV (0.5%), a wider cell (where the site was the same) by 0.009 eV (0.7%), and more held layers by 0.07 eV (5.0%), where the percentages are of those energies' mean size. The film is taken to be this form of the crystal, though it may grow in another, or be amorphous.", "series": ["Thermal ALD on δ-Ni₂Si(100) with Si2Cl6 and then H2, in which the metal's precursor changes", "Thermal ALD on δ-Ni₂Si(100) from Ni(iPr-amd)2, in which the co-reactant changes", "Thermal ALD from Ni(iPr-amd)2 and Si2Cl6 and then H2, in which the film or its face changes"], "conditions": "Ni(iPr-amd)2 at 10 Pa for 2 s, then Si2Cl6 at 100 Pa for 10 s, then H2 at 100 Pa for 10 s, each followed by 5 s in vacuum.", "method": {"slab": "The slab was cut from the crystal at rev-vdW-DF2's lattice (a = 5.016, b = 3.715, c = 7.040 Å), and is 6.9 Å thick, with its lowest 44% of atoms held and Ni outermost. In rev-vdW-DF2 it had the lowest surface energy, by only 1 to 3%, of 57 endings of 9 low-index faces that aren't polar, each in its smallest cell, at chemical potentials midway between those of the film's equilibria with its two neighbouring solids.", "dft": "Plane-wave PAW DFT in our DFT code. Each adsorbed fragment and each step was calculated alone on a slab about 11 to 14 Å wide. Learned potentials proposed poses and paths, and rev-vdW-DF2 gave the structures and the adsorbates' harmonic vibrations. r²SCAN+rVV10, optB88-vdW and RPBE are single points on those. optB88-vdW is close kin to rev-vdW-DF2, so their agreement shows little. RPBE has no dispersion, and can leave a molecule unbound on those structures, which acts as a false barrier to its landing, so its kinetics means little for bulky precursors.", "network": "The steps were listed by rule: the loss of each ligand, the scissions of small fragments, chosen transfers of H and of ligands, and the ways to volatile products. A step outside that list may be faster. A metal complex or silane that any of our cycles doses is taken only in the pose in which it lands, even where a step makes it on the face. Some have a form that is lower by 0.2 to about 2 eV, so such a step can be far too slow. A larger ligand breaks down only by the one or two routes that a rough search with the learned potential PET-MAD found easiest, and takes H in one order. That choice matters: for one Ru precursor, adding other cycles' carbon fragments cut the growth 7 to 600 times, and the precursor's own deposition thousands of times.", "rates": "Harmonic transition-state theory, on the adsorbates' own modes less a saddle's lowest, with those under 50 cm⁻¹ raised to that, and ideal gases with their full entropy. There's no tunnelling, and equivalent paths count once. Diffusion and a molecule's landing in its adsorbed state are assumed to have no barrier. An atom joins or leaves a solid, with no barrier, as a bare adatom. On a flat face a lone one usually lies well above the solid, so the last ligand may leave more easily at a real step or island. A metal atom can also do so with one of the face's O, as at a kink, and in a further run with one halogen. Either can give etching, which may or may not be real. Where DFT's layers of a compound film's own elements, or of Al or Zn, gather into islands, atoms also pass straight between those and the solids, which can speed etching as well as growth, though a step's values are a lone adatom's. Other atoms first have to leave theirs.", "simulation": "Our own mean-field rate equations, with 15 sites a nm² and nothing fitted to measurements, ran from the clean face for up to 100 cycles. Residues can go on building up for thousands, so even a growth that isn't marked as still changing may later fall, or stop. By-products never return, one with a metal, Si or B but no C or H leaves no faster than its vapour pressure in that functional allows (where it isn't also a reactant, and the calculated solids and 100 Pa of O2 can make it up; RPBE's is often many powers of ten above the others', and can give false etching), and the face keeps its structure. In a cycle, residues stay on top and block the face, and a solid that their chemical potentials favour is only noted. The precursor was also run by itself, on the steps that all its cycles on this face share, and once more with its metal's carbides, nitrides, oxides and phosphides free to grow and one atomic layer of the film within reach. Any carbon of its own can also become graphite, with no barrier, in a third such run, and in no other. In those three its own O, and its N except on a nitride, are crowded as its other fragments are. No other solid has a surface of its own, so the model can miss the growth of an oxide that ends a real window. The cycles ended sooner only where they repeated exactly, or were very slow to integrate. Any others are marked as still changing if their deposit varied by over 5% plus 0.005 atoms a nm² in the last 30, unless they swing. A swing's mean can depend on the time steps. The metal and each calculated compound of the film's two elements can grow, with no barrier to nucleation or to mixing, though a bare metal atom reaches a compound only through its pure solid, and one atomic layer of the earlier film can react in each cycle, or in the whole of a reactant's run by itself. Many windows rest on that depth. Si or B that nothing takes up stays adsorbed, so its dose limits itself by assumption. Bare foreign adatoms that are under 1e-20 a site name no solid, unless the face also holds islands of them, or bare carbon chains.", "crowding": "A fragment's binding weakens as in DFT's layers of it, or of one with the same two or more atoms other than H, and steeply beyond the densest, which a small cell can make too sharp for a large ligand. Any other, and NH3, is raised by the layer's spreading pressure times its van der Waals footprint, and if it's volatile by at most its binding. Any attraction in DFT's layers is left out, unless single atoms gather into islands. A gas with a calculated vapour pressure counts as volatile above 1e-4 Pa, a sharp switch that can itself start or stop the growth. Only this cycle's own layers lend their curves, so another cycle on this face may crowd the same fragment differently. A molecule that may lie on top of the layer takes almost no room, so one that evaporates slowly can pile up past a layer. A metal complex's saddle is raised as its reactants are, and any other by the mean of its two sides. There are no hydrogen bonds between unlike species, so NH3 and H2O are hindered too much. In 5678 of our rev-vdW-DF2 calculations of a fragment or a saddle in a layer of another, made after this rule was chosen, the mean rise was 0.52 eV, and 0.80 eV by this rule, whose mean error was 0.50 eV (77% of the rises' mean size). 40% of those layers were of O, CO, Cl or F, and 75% on pure metals. A full layer can jam, since a step's products need their whole size in it, which can give a false lack of growth. Growth can be very sensitive to those sizes: making one residue 7% smaller cut one cycle's a hundredfold, and giving fragments that differ only in H their own sizes, in place of one, moved some onsets by over 200 K, in several functionals alike. The model also assumes that H crowds only H, that bare metal atoms crowd only each other, that a co-reactant's own O, N, halogen, Si, B, Al or Zn species crowd only each other (but for O beside a halide or oxide precursor), and that all the rest crowd each other. In DFT's layers those groups do crowd each other. The assumption stands in for a real layer's defects and for reactions on top of it, so the groups' amounts can add up to more than a real face holds. One further run has a single group. Where a layer was calculated in two cells, and its lone fragment binds more strongly in the wider one than in the narrower, that gain is left out, as is any smaller repulsion."}, "checks_against_measurements": ["This model missed our pass mark against published processes (70% of each outcome right, and temperatures within 50 K, better than guessing their median and 75% in order). So did an earlier version, whose cases guided its changes. It ran at its own doses, on flat faces, and is fitted to no case, but wasn't built blind to any. Growth counted, self-limited or not, at any temperature that the paper tried, unless one foreign solid stayed favoured. The figures are rev-vdW-DF2's. Its new cases are too few for a pass. Of 6 processes that grew the metal, it grew it in 3, but all of those are just old cases with one more dose. In 6 that grew an oxide or a nitride, it grew no metal, but nothing else either. For 7 precursors, its temperatures of decomposition were a mean 219 K from the published ones (42% of the absolute temperature; +162 K with its sign), or 120 K (23%; +40 K) if their carbon can become graphite, against 85 K for guessing their median. Many of the published ones are only upper bounds, and one is disputed. On the old cases, which are no test of the changes, it grew the metal in 19 of the 24 that did (RPBE in 4, and rev-vdW-DF2 in 2 if every adsorbate crowds every other), and wrongly in 3 of the 11 that didn't. It was off by 78 K (16%; +58 K) in 18 lowest reported temperatures of growth, against 47 K for guessing, and by 267 K (50%; +255 K) in 8 of decomposition, or 126 K (24%; +37 K) with graphite, against 86 K. Temperatures outside 50 to 650 °C count as those ends, and without graphite 9 of the 15 precursors didn't decompose below 650 °C. Most of the processes that grew the metal burn the ligands of Ru, Rh or Ir, and none confirms the model's growth from a chloride, or of a silicide or an aluminide.", "Against the tabulated enthalpies of 26 whole reactions of 12 precursors (halides, carbonyls and RuO₄), for each molecule of precursor, the mean absolute error was 1.57 eV (47% of the mean size) in rev-vdW-DF2, 1.59 (47%) in r²SCAN+rVV10, 1.94 (57%) in optB88-vdW and 1.76 (52%) in RPBE. Every one was too far uphill in every method, so the methods' spread doesn't show this error. VASP repeated three of them in all but RPBE, and was a further 0.05 to 0.36 eV uphill (2% to 13% of the error). In rev-vdW-DF2, 93 differences between them of over 0.3 eV (5.1 on average) were 15% off, and 95% had the right sign. So rev-vdW-DF2 missed our pass mark (0.5 eV and 15%). For 3 that burn two precursors' ligands, the mean absolute error was 5.53 eV (8.9% of the mean size) in rev-vdW-DF2, 4.46 (7.1%) in r²SCAN+rVV10, 5.67 (9.1%) in optB88-vdW and 4.88 (7.8%) in RPBE. So rev-vdW-DF2 missed our pass mark (the same).", "Against 15 barriers of small molecules on Ru, Rh, Ir and NiAl, derived from measurements (three are those of functionals that match molecular beams, one of them RPBE), the mean absolute error was 0.41 eV (46% of the mean size) in rev-vdW-DF2, 0.50 (55%) in r²SCAN+rVV10, 0.35 (39%) in optB88-vdW and 0.16 (18%) in RPBE. On average rev-vdW-DF2 put the 7 from the gas 0.56 eV (77%) too low, the 5 splittings on the surface 0.29 eV (31%) too low and the 3 recombinations 0.28 eV (22%) too high. In rev-vdW-DF2, 29 differences between them of over 0.2 eV (0.87 on average) were 58% off, and 86% had the right sign. So rev-vdW-DF2 missed our pass mark (0.2 eV and 25%, with differences under 50% off and 85% right in sign). RPBE met it. Trends between faces are barely tested. No measured case had a halogen, a precursor or a large ligand, or was on Mo or a silicide.", "Against 9 binding energies of H, O and small molecules on Ru, Rh and Ir, derived from measurements, the mean absolute error was 0.33 eV (29% of the mean size) in rev-vdW-DF2, 0.49 (43%) in r²SCAN+rVV10, 0.33 (29%) in optB88-vdW and 0.29 (25%) in RPBE. In rev-vdW-DF2, all of them were too strong. RPBE's error is mostly that of NH₃ and two alkanes, which it binds too weakly or not at all. In rev-vdW-DF2, 7 differences between them of over 0.2 eV (0.61 on average) were 25% off, and 100% had the right sign. So rev-vdW-DF2 missed our pass mark (0.2 eV and 25%, with differences under 50% off and 85% right in sign). Trends between faces are barely tested. No measured case had a halogen, a precursor or a large ligand, or was on Mo or a compound."], "this_network": {"fragments": 91, "steps": {"with a saddle": 130, "with an estimated top": 3, "dropped, since a fragment of theirs falls apart by itself": 1}, "layers": 18}, "how_steps_are_given": "Each functional's list is the reaction energy and the barrier (electronic, in eV), and log10 of the rate constant per second at 200, 300 and 400 °C. All are for the bare face, and count from reactants that lie apart, so crowding changes them. A rate is the constant times each reactant's coverage, and a landing's is for one site at its dose's pressure. The bonds and the prefactor are rev-vdW-DF2's, and the prefactor goes with the electronic barrier at 300 °C. The lists of fastest steps rank only scissions, chosen transfers and desorption, and not additions or most other reverse steps, which may be faster.", "cycle": {"simulation": "rev-vdW-DF2's at 125 °C", "outcome": "self-limited growth, off the film's composition", "its last cycle's balance for each Ni atom, to two figures, without traces but with side reactions, which an endless supply of gas can make huge": "Ni(iPr-amd)2(g) → 0.97 Ni(s) + 2 CH3CH(CH3)NC(CH3)NC(CH3)CH3(g) + 0.99 H2(g)", "route": "One closed route along that cycle's net flows, for one unit of Ni. Others run beside it, so its net reaction needn't be the balance. On balance this route takes up no Si2Cl6 and H2.", "net": {"reaction": "Ni(iPr-amd)2(g) → Ni(s) + 2 CH3CH(CH3)NC(CH3)NC(CH3)CH3(g) + H2(g)", "electronic energy, and free energy at 200, 300 and 400 °C with each gas at 1 bar, in eV": {"rev-vdW-DF2": [0.79, -1.23, -1.58, -1.93], "r²SCAN+rVV10": [1.05, -0.97, -1.32, -1.67], "optB88-vdW": [0.88, -1.14, -1.49, -1.84], "RPBE": [0.09, -1.93, -2.29, -2.64]}, "agreement": "The functionals agree on the sign at 300 °C, where they differ by up to 0.97 eV, or 58% of its mean size.", "by_other_methods": {"about": "Enthalpy at 298 K, partly from measurement. The gases and the solid's free atoms are in each method, in Gaussians, with rev-vdW-DF2's vibrations. The atoms condense by their elements' measured enthalpies of sublimation (CRC Handbook, 2000), and a compound forms from its elements in rev-vdW-DF2. It has no spin–orbit coupling, whose lowering of a heavy atom would put deposition further downhill. No rate or simulation uses it. Against the tabulated enthalpies of 12 reductions of gaseous halides and oxides by H₂, the mean absolute error was 0.46 eV (20% of the mean size) in ωB97M-V, 0.55 (23%) in ωB97M(2) and 0.35 (15%) in CCSD(T). So ωB97M-V missed our pass mark (0.5 eV and 15%). On the 26 reactions by which the slabs' methods were checked, the mean absolute error was 0.72 eV (21% of the mean size) in ωB97M-V, 0.85 (25%) in ωB97M(2) and 0.32 (9.4%) in CCSD(T). On the 3 that burn ligands, the mean absolute error was 1.68 eV (2.7% of the mean size) in ωB97M-V, 1.68 (2.7%) in ωB97M(2) and 0.32 (2.1%) in CCSD(T) (on the 1 that gave a value). No scored case had Rh or Ir. The double hybrid ωB97M(2) can break down on Ni and Co complexes: it gives 4.0 eV for Ni(CO)4 → Ni + 4 CO, over twice CCSD(T)'s 1.9. No scored case had Co.", "enthalpy_at_25_°C_eV": {"ωB97M-V": 0.58, "ωB97M(2)": 0.9}}}, "doses": [{"dose": "Ni(iPr-amd)2", "sum": "Ni(iPr-amd)2(g) → Ni(s) + 2 CH3CH(CH3)NC(CH3)NC(CH3)CH3(g) + H2(g)", "steps": [{"step": "Ni(iPr-amd)2(g) → Ni(iPr-amd)2*", "rev-vdW-DF2": [-3.2, 0.0, 3.6, 3.6, 3.6], "r²SCAN+rVV10": [-3.63, 0.0, 3.6, 3.6, 3.6], "optB88-vdW": [-3.41, 0.0, 3.6, 3.6, 3.6], "RPBE": [0.15, 0.15, -7.3, -6.9, -6.6]}, {"step": "Ni(iPr-amd)2* → Ni(iPr-amd)* + iPr-amd*", "note": "Its top is the highest of several saddles.", "rev-vdW-DF2": [-1.84, 7.5, 8.6, 9.4], "r²SCAN+rVV10": [-1.83, 0.83, 5.0, 6.5, 7.6], "optB88-vdW": [-1.7, 7.5, 8.6, 9.3], "RPBE": [-1.78, 0.37, 9.9, 10.5, 11.0], "bonds_at_the_saddle": "Ni–N 3.41 Å", "log10_prefactor": 13.8}, {"step": "Ni(iPr-amd)* → Ni(CH3CH(CH3)NC(CH3)NC(CH3)CH3)* + H*", "times": "2", "rev-vdW-DF2": [0.1, 0.62, 8.6, 9.6, 10.2], "r²SCAN+rVV10": [0.09, 0.62, 8.6, 9.5, 10.2], "optB88-vdW": [0.21, 0.74, 7.3, 8.5, 9.3], "RPBE": [-0.22, 0.25, 12.5, 12.8, 13.0], "bonds_at_the_saddle": "C–H 1.55 Å", "log10_prefactor": 15.0}, {"step": "Ni(CH3CH(CH3)NC(CH3)NC(CH3)CH3)* → Ni* + CH3CH(CH3)NC(CH3)NC(CH3)CH3*", "times": "2", "rev-vdW-DF2": [0.13, 0.27, 9.4, 10.0, 10.3], "r²SCAN+rVV10": [0.21, 0.33, 8.8, 9.4, 9.8], "optB88-vdW": [0.09, 0.23, 9.8, 10.3, 10.6], "RPBE": [0.13, 0.35, 8.5, 9.2, 9.7], "bonds_at_the_saddle": "Ni–N 2.71 Å", "log10_prefactor": 12.3}, {"step": "Ni* + iPr-amd* → Ni(iPr-amd)*", "rev-vdW-DF2": [-0.05, 0.47, 7.7, 8.5, 9.2], "r²SCAN+rVV10": [-0.2, 0.39, 8.6, 9.3, 9.8], "optB88-vdW": [0.04, 0.56, 6.8, 7.8, 8.5], "RPBE": [0.25, 0.45, 8.0, 8.8, 9.4], "bonds_at_the_saddle": "Ni–N 2.84 Å", "log10_prefactor": 12.7}, {"step": "CH3CH(CH3)NC(CH3)NC(CH3)CH3* → CH3CH(CH3)NC(CH3)NC(CH3)CH3(g)", "times": "2", "rev-vdW-DF2": [2.45, 2.45, -5.5, -1.1, 2.0], "r²SCAN+rVV10": [2.8, 2.8, -9.2, -4.1, -0.6], "optB88-vdW": [2.47, 2.47, -5.7, -1.2, 1.9], "RPBE": [0.6, 0.6, 13.0, 13.1, 13.1], "log10_prefactor": 20.5}, {"step": "2 H* → H2*", "rev-vdW-DF2": [-0.04, 0.4, 9.3, 10.1, 10.7], "r²SCAN+rVV10": [-0.05, 0.37, 9.7, 10.4, 10.9], "optB88-vdW": [-0.09, 0.4, 9.4, 10.2, 10.7], "RPBE": [-0.01, 0.47, 8.7, 9.6, 10.2], "bonds_at_the_saddle": "H–H 1.59 Å", "log10_prefactor": 13.7}, {"step": "H2* → H2(g)", "rev-vdW-DF2": [0.58, 0.58, 9.0, 9.9, 10.6], "r²SCAN+rVV10": [0.73, 0.73, 7.4, 8.6, 9.5], "optB88-vdW": [0.52, 0.52, 9.7, 10.5, 11.1], "RPBE": [0.37, 0.37, 11.2, 11.7, 12.1], "log10_prefactor": 15.0}, {"step": "Ni* → Ni(s)", "reaction_energy_eV": {"rev-vdW-DF2": -0.06, "r²SCAN+rVV10": -0.2, "optB88-vdW": -0.02, "RPBE": 0.08}}]}]}, "competing_reactions": {"fastest_steps_of_each_reactant_and_ligand": {"Ni(iPr-amd)2*": [{"step": "Ni(iPr-amd)2* → Ni(iPr-amd)* + iPr-amd*", "values": "as above"}, {"step": "Ni(iPr-amd)2* → Ni(CH3CH(CH3)NC(CH3)NC(CH3)CH3)(iPr-amd)* + H*", "rev-vdW-DF2": [-0.75, 0.9, 4.4, 5.8, 6.9], "r²SCAN+rVV10": [-0.74, 0.92, 4.2, 5.7, 6.7], "optB88-vdW": [-0.54, 0.97, 3.7, 5.2, 6.3], "RPBE": [-0.34, 1.11, 2.2, 4.0, 5.3], "bonds_at_the_saddle": "C–H 1.70 Å", "log10_prefactor": 13.7}, {"step": "Ni(iPr-amd)2* + H* → Ni(iPr-amd)* + HiPr-amd*", "note": "Its top isn't a converged saddle, but is held where a learned potential's was.", "rev-vdW-DF2": [-1.86, 0.6, 2.9, 4.6], "r²SCAN+rVV10": [-1.86, 1.45, -0.6, 1.9, 3.7], "optB88-vdW": [-1.7, 1.45, -0.6, 1.9, 3.7], "RPBE": [-1.98, 1.58, -2.0, 0.7, 2.7], "log10_prefactor": 14.6}, {"step": "Ni(iPr-amd)2* → Ni(iPr-amd)2(g)", "rev-vdW-DF2": [3.2, 3.2, -11.6, -5.8, -1.7], "r²SCAN+rVV10": [3.63, 3.63, -16.3, -9.6, -5.0], "optB88-vdW": [3.41, 3.41, -13.9, -7.7, -3.3], "RPBE": [-0.15, 0.0, 13.0, 13.1, 13.1], "log10_prefactor": 22.3}], "Si2Cl6*": [{"step": "Si2Cl6* → 2 SiCl3*", "note": "Its top isn't a converged saddle, but is held where a learned potential's was.", "rev-vdW-DF2": [-2.08, 0.31, 9.7, 10.3, 10.7], "r²SCAN+rVV10": [-2.19, 0.42, 8.5, 9.3, 9.8], "optB88-vdW": [-1.97, 0.37, 9.1, 9.8, 10.2], "RPBE": [-1.87, 0.57, 7.0, 8.0, 8.7], "log10_prefactor": 13.0}, {"step": "Si2Cl6* → SiCl2SiCl3* + Cl*", "rev-vdW-DF2": [-1.62, 0.27, 9.5, 10.0, 10.3], "r²SCAN+rVV10": [-1.72, 0.32, 8.9, 9.5, 9.9], "optB88-vdW": [-1.48, 0.31, 9.1, 9.6, 10.0], "RPBE": [-1.23, 0.45, 7.6, 8.4, 9.0], "bonds_at_the_saddle": "Cl–Si 2.10 Å", "log10_prefactor": 12.3}, {"step": "Si2Cl6* → Si2Cl6(g)", "rev-vdW-DF2": [1.1, 1.1, 6.4, 8.3, 9.5], "r²SCAN+rVV10": [1.34, 1.34, 3.8, 6.1, 7.7], "optB88-vdW": [1.19, 1.19, 5.5, 7.5, 8.9], "RPBE": [-0.27, 0.0, 13.0, 13.1, 13.1], "log10_prefactor": 17.9}], "H2*": [{"step": "H2* → 2 H*", "rev-vdW-DF2": [0.04, 0.44, 9.3, 10.0, 10.5], "r²SCAN+rVV10": [0.05, 0.41, 9.6, 10.2, 10.7], "optB88-vdW": [0.09, 0.48, 8.9, 9.6, 10.2], "RPBE": [0.01, 0.48, 8.9, 9.7, 10.2], "bonds_at_the_saddle": "H–H 1.59 Å", "log10_prefactor": 13.9}, {"step": "H2* → H2(g)", "values": "as above"}], "iPr-amd*": [{"step": "iPr-amd* → CH3CH(CH3)NC(CH3)NC(CH3)CH3* + H*", "rev-vdW-DF2": [0.19, 0.95, 4.9, 6.4, 7.4], "r²SCAN+rVV10": [0.11, 0.83, 6.1, 7.4, 8.3], "optB88-vdW": [0.34, 1.12, 3.0, 4.9, 6.1], "RPBE": [0.17, 0.93, 5.0, 6.5, 7.5], "bonds_at_the_saddle": "C–H 1.49 Å", "log10_prefactor": 14.7}]}, "the_precursor_alone": {"about": "One dose and purge of the precursor on the clean face at 400 °C, in rev-vdW-DF2's simulation.", "gases_given_off_less_taken_up_per_nm2": {"CH3CH(CH3)NC(CH3)NC(CH3)CH3(g)": 1300, "H2(g)": 760, "Ni(iPr-amd)2(g)": -680, "C2H2(g)": 51, "HCN(g)": 37, "CH2CNH(g)": 0.39, "CH3C(CH2)NC(CH3)NC(CH3)CH3(g)": 0.051}, "left_on_each_nm2": {"C2*": 4.9, "Ni*": 3.9}, "one_of_its_routes": "Ni(iPr-amd)2(g) → Ni(s) + 2 CH3CH(CH3)NC(CH3)NC(CH3)CH3(g) + H2(g)", "steps": [{"step": "Ni(iPr-amd)2(g) → Ni(iPr-amd)2*", "values": "as above"}, {"step": "Ni(iPr-amd)2* → Ni(iPr-amd)* + iPr-amd*", "values": "as above"}, {"step": "Ni(iPr-amd)* → Ni(CH3CH(CH3)NC(CH3)NC(CH3)CH3)* + H*", "times": "2", "values": "as above"}, {"step": "Ni(CH3CH(CH3)NC(CH3)NC(CH3)CH3)* → Ni* + CH3CH(CH3)NC(CH3)NC(CH3)CH3*", "times": "2", "values": "as above"}, {"step": "Ni* + iPr-amd* → Ni(iPr-amd)*", "values": "as above"}, {"step": "CH3CH(CH3)NC(CH3)NC(CH3)CH3* → CH3CH(CH3)NC(CH3)NC(CH3)CH3(g)", "times": "2", "values": "as above"}, {"step": "2 H* → H2*", "values": "as above"}, {"step": "H2* → H2(g)", "values": "as above"}, {"step": "Ni* → Ni(s)", "values": "as above"}]}, "by_thermodynamics": {"about": "Each reactant's most favourable overall reaction by itself or with the film, whatever its rate, among the calculated solids and this network's gases, by rev-vdW-DF2's free energy at 300 °C.", "Ni(iPr-amd)2": {"reaction": "15 Ni2Si(s) + Ni(iPr-amd)2(g) → Ni31Si12(s) + Si3N4(s) + 15/2 C(s) + 17/2 CH4(g)", "electronic energy, and free energy at 200, 300 and 400 °C with each gas at 1 bar, in eV": {"rev-vdW-DF2": [-9.05, -14.15, -15.05, -15.93], "r²SCAN+rVV10": [-9.67, -14.78, -15.68, -16.55], "optB88-vdW": [-9.97, -15.07, -15.97, -16.85], "RPBE": [-8.46, -13.56, -14.46, -15.34]}, "agreement": "The functionals agree on the sign at 300 °C, where they differ by up to 1.51 eV, or 10% of its mean size."}, "Si2Cl6": {"reaction": "1/2 Ni2Si(s) + Si2Cl6(g) → NiSi(s) + 3/2 SiCl4(g)", "electronic energy, and free energy at 200, 300 and 400 °C with each gas at 1 bar, in eV": {"rev-vdW-DF2": [-0.29, -0.54, -0.58, -0.63], "r²SCAN+rVV10": [-0.32, -0.58, -0.62, -0.66], "optB88-vdW": [-0.21, -0.47, -0.51, -0.55], "RPBE": [-0.27, -0.53, -0.57, -0.61]}, "agreement": "The functionals agree on the sign at 300 °C, where they differ by up to 0.11 eV, or 19% of its mean size."}, "H2": "none"}, "decomposition_in_the_gas": {"method": "Single points in Gaussian bases in our DFT code, on PBE0-D3(BJ) structures, for the single steps that a search with the learned potential OrbMol-v2 found likeliest. Saddles have transition-state theory's rates, and bonds that break without one a ceiling, from rejoining at every collision. The rates are for 10 Pa of the vapour in 100 Pa of N2, and are forward ones alone, so less is lost where the products rejoin. Surfaces, chains and routes of several steps aren't counted, and can be far faster. Against 5 measured rates of silanes' and aluminium alkyls' eliminations at high pressure, the rates were off by a mean factor of 18.1 in ωB97M-V, 19.8 in PBE0-D3(BJ) and 86.0 in r²SCAN-D4. As free-energy barriers, in ωB97M-V, 8 differences between them of over 0.2 eV (0.68 on average) were 29% off, and 100% had the right sign. So ωB97M-V missed our pass mark (tenfold, with differences under 50% off and 85% right in sign). No transition metal's rate was checked, nor the slowing at low pressure. These rates aren't in the simulation.", "Ni(iPr-amd)2": {"no_result": "It isn't given here."}, "Si2Cl6": {"fastest_at_400_°C": "Si2Cl6 → SiCl4 + SiCl2", "log10 of the calculated channels' forward rate per second at 200, 300 and 400 °C": {"ωB97M-V": [-7.2, -3.5, -1.0], "PBE0-D3(BJ)": [-7.7, -3.9, -1.3], "r²SCAN-D4": [-7.7, -4.0, -1.3], "ωB97M(2)": [-8.3, -4.4, -1.7], "CCSD(T)": [-8.8, -4.8, -2.1]}}, "H2": {"fastest_at_400_°C": "H2 → 2 H", "log10 of a ceiling on the calculated channels' forward rate per second at 200, 300 and 400 °C": {"ωB97M-V": [-39.8, -31.6, -25.8], "PBE0-D3(BJ)": [-38.0, -30.1, -24.5], "r²SCAN-D4": [-39.4, -31.3, -25.6], "ωB97M(2)": [-39.8, -31.6, -25.8], "CCSD(T)": [-40.2, -31.9, -26.1]}}}}, "simulated_growth": {"about": "Simulated every 25 °C. Growth is the metal's atoms a nm² in the last cycle, and counts from 0.15. It's unlimited, as in chemical vapour deposition, if it's over 30 or if a dose of the precursor by itself still deposits over a quarter as much after 200 to 1,900 s of it, on the shared steps, which lack any traps or routes that this cycle's add. That deposit may then still be changing, by tenfold or more. What one reactant deposits otherwise is named at about that share, and etching is a net loss of the metal. Such rates assume an endless supply of gas. Self-limited growth needn't be saturated, since the cycle may clear the residues that stop a reactant by itself. A window is where growth is self-limited, the metal's share of the deposit is within 9 at.% of the film's, the precursor doesn't go on depositing with its residues, and no foreign solid is named. One is named only if it's favoured at the end of every dose (in unlimited growth, of the precursor's), among the elements and the incomplete set of compounds, nearly all binary, that were calculated. The face also has to hold over one atom a nm² of each of its foreign elements, even if only in whole ligands, so a solid may be favoured within a window too. Of several, the one that gains most for each of its atoms is named, though another may be more stable. All four functionals put every checked deposition from a halide, a carbonyl or RuO4 too far uphill, by about half of its enthalpy's mean size, so a lack of growth, or etching, may be false even where they agree.", "doubt": "Any metal from the precursor by itself grows at this compound face's rates, though it would soon cover the face, so such growth may be false. The precursor's carbon has no sink in the model's main runs, so any that stays shuts the face, and limits the growth by assumption. A lack of deposition by the precursor alone, or a window's upper end, is therefore no sign that it's stable. In the other limit, if its carbon can also become graphite with no barrier, which may be too easy, the precursor alone first goes on depositing at 200 °C in rev-vdW-DF2. Only bare C atoms and chains become graphite, so any other fragments can jam the face, and delay that by over 100 K.", "rev-vdW-DF2": {"outcomes": {"50 to 150 °C": "self-limited growth, off the film's composition", "175 °C": "self-limited growth, off the film's composition, with solid C favoured", "200 to 375 °C": "unlimited growth, off the film's composition, with solid C favoured", "400 to 650 °C": "unlimited growth, off the film's composition, with solid C favoured; the precursor by itself deposits more if its residues can form Ni3C (which is unstable to its elements at 300 °C, and so stands for an impure film)"}, "°C": [100, 150, 200, 250, 300, 350, 400], "Ni in a cycle": [17, 28, 31, 42, 38, 170, 680], "Si in a cycle": [0.04, 0.49, 0.72, 1.3, 2.1, 2.2, 2.2], "Ni from the precursor alone, with no sink for its carbon": [0.029, 0.029, 0.65, 10, 73, 220, 700], "the same if its residues can form solids": [0.029, 0.031, 0.86, 12, 66, 240, 880], "Ni from the precursor alone, if its residues can form solids, and its carbon graphite, with no barrier": [0.029, 0.032, 0.86, 12, 47, 230, 900], "C left in broken ligands by its first dose": [16, 15, 16, 15, 14, 9.9, 9.8]}, "r²SCAN+rVV10": {"outcomes": {"50 to 150 °C": "no growth of Ni2Si", "175 to 200 °C": "no growth of Ni2Si, with solid Si3N4 favoured", "225 to 250 °C": "self-limited growth, with solid Si3N4 favoured", "275 to 350 °C": "unlimited growth, with solid C favoured; the precursor by itself deposits more if its residues can form Ni3C (which is unstable to its elements at 300 °C, and so stands for an impure film)", "375 to 650 °C": "unlimited growth, off the film's composition, with solid C favoured; the precursor by itself deposits more if its residues can form Ni3C (which is unstable to its elements at 300 °C, and so stands for an impure film)"}, "°C": [100, 150, 200, 250, 300, 350, 400], "Ni in a cycle": [0.065, 0.13, 0.13, 0.71, 1.6, 4.2, 17], "Si in a cycle": [0.033, 0.066, 0.071, 0.44, 0.94, 2.1, 2.2], "Ni from the precursor alone, with no sink for its carbon": [0, 0, 0, 0.086, 1.2, 5.8, 17], "the same if its residues can form solids": [0, 0, 0, 0.14, 1.5, 8.4, 22], "Ni from the precursor alone, if its residues can form solids, and its carbon graphite, with no barrier": [0, 0, 0, 0.13, 1.4, 7.8, 40], "C left in broken ligands by its first dose": [16, 16, 15, 15, 15, 12, 13], "at_200_°C_where_the_cycles_give_no_growth": {"left_on_each_nm2": {"Si*": 2.4, "SiCl2*": 1.8, "CH2C(CH)NC(CH3)NC(CH2)CH2*": 1.6, "SiCl*": 1.3}, "most_limiting_step": "CH3CH(CH3)NC(CH3)NC(CH3)CH3* → CH3CH(CH3)NC(CH3)NC(CH3)CH3(g), in the dose and purge of H2. Its barrier on the bare face is 2.80 eV. Made ten times faster both ways, it raises the growth a few cycles later from 0.13 to 0.53, the most of 33 tried that pile up no residue. Over the last 20 of 200 more cycles the mean growth is 0.65 with that haste, and 0.13 without."}}, "optB88-vdW": {"outcomes": {"50 to 75 °C": "unlimited growth, off the film's composition", "100 to 650 °C": "unlimited growth, off the film's composition, with solid C favoured"}, "°C": [100, 150, 200, 250, 300, 350, 400], "Ni in a cycle": [330, 110, 40, 45, 110, 480, 2000], "Si in a cycle": [0.013, 0.28, 0.84, 1.6, 2.2, 2.4, 2.4], "Ni from the precursor alone, with no sink for its carbon": [12, 4.7, 3.7, 28, 180, 510, 2000], "Ni from the precursor alone, if its residues can form solids, and its carbon graphite, with no barrier": [12, 4.7, 3.7, 28, 190, 500, 2100], "C left in broken ligands by its first dose": [18, 18, 18, 18, 18, 8.5, 7.9]}, "RPBE": {"outcomes": {"50 to 650 °C": "no growth of Ni2Si"}, "°C": [100, 150, 200, 250, 300, 350, 400], "Ni in a cycle": [0, 0, 0, 0, 0, 0, 0], "Si in a cycle": [0, 0, 0, 0, 0, 0, 0], "Ni from the precursor alone, with no sink for its carbon": [0, 0, 0, 0, 0, 0, 0], "Ni from the precursor alone, if its residues can form solids, and its carbon graphite, with no barrier": [0, 0, 0, 0, 0, 0, 0], "C left in broken ligands by its first dose": [0, 0, 0, 0, 0, 0, 0], "at_400_°C_where_the_cycles_give_no_growth": {"left_on_each_nm2": {"Si*": 0.21, "Ni*": 0.13}, "most_limiting_step": "Si2Cl6* → SiCl2SiCl3* + Cl*, in the dose and purge of Si2Cl6. Its barrier on the bare face is 0.45 eV. Made ten times faster both ways, it raises the growth a few cycles later from 6.7e-05 to 0.00043, the most of 6 tried that pile up no residue. Over the last 20 of 200 more cycles the mean growth is 0.00014 with that haste, and 5.4e-05 without."}}, "rev-vdW-DF2, if every adsorbate crowds every other": {"50 to 125 °C": "unlimited growth, off the film's composition", "150 to 600 °C": "unlimited growth, off the film's composition, with solid C favoured", "625 to 650 °C": "unlimited growth, off the film's composition, with solid C favoured; the precursor by itself deposits more if its residues can form Ni3C (which is unstable to its elements at 300 °C, and so stands for an impure film)"}, "rev-vdW-DF2, if a metal atom can join or leave the film with one halogen, as at a kink": {"50 to 150 °C": "self-limited growth, off the film's composition", "175 °C": "self-limited growth, off the film's composition, with solid C favoured", "200 to 375 °C": "unlimited growth, off the film's composition, with solid C favoured", "400 to 650 °C": "unlimited growth, off the film's composition, with solid C favoured; the precursor by itself deposits more if its residues can form Ni3C (which is unstable to its elements at 300 °C, and so stands for an impure film)"}}, "one_simulated_cycle": {"about": "Cycle 100 of rev-vdW-DF2's simulation at 125 °C, on each nm². Only the largest amounts are given.", "doses": [{"dose": "Ni(iPr-amd)2", "gases_given_off_less_taken_up": {"CH3CH(CH3)NC(CH3)NC(CH3)CH3(g)": 41, "H2(g)": 21, "Ni(iPr-amd)2(g)": -20}, "left_after_its_purge": {"Ni*": 2.7, "NiCl*": 2.5, "NiCl2*": 1.7, "CH2C(CH2)NC(CH3)NC(CH2)CH2*": 1.1, "CH2C(CH)NC(CH3)NC(CH2)CH2*": 0.75}, "change_in_solids": {"Ni(s)": 20}}, {"dose": "Si2Cl6", "gases_given_off_less_taken_up": {"H2(g)": 0.15, "Si2Cl6(g)": -0.095}, "left_after_its_purge": {"Ni*": 2.7, "NiCl2*": 2.4, "NiCl*": 1.6, "CH2C(CH)NC(CH3)NC(CH2)CH2*": 1.0, "CH2C(CH2)NC(CH3)NC(CH2)CH2*": 0.86, "Cl*": 0.061}, "change_in_solids": {"Ni(s)": -0.36, "Ni3Si(s)": 0.11}}, {"dose": "H2", "gases_given_off_less_taken_up": {"H2(g)": -0.93, "HCl(g)": 0.57, "CH3CH(CH3)NC(CH3)NC(CH3)CH3(g)": 0.17, "CH3C(CH2)NC(CH3)NC(CH3)CH3(g)": 0.033}, "left_after_its_purge": {"Ni*": 2.7, "NiCl*": 2.5, "NiCl2*": 1.7, "CH2C(CH2)NC(CH3)NC(CH2)CH2*": 1.0, "CH2C(CH)NC(CH3)NC(CH2)CH2*": 0.69}, "change_in_solids": {"Ni(s)": -0.17}}]}, "simulated_window_up_to_400_°C": {"rev-vdW-DF2": "none", "r²SCAN+rVV10": "none", "optB88-vdW": "none", "RPBE": "none", "agreement": "No functional has one.", "rev-vdW-DF2, if every adsorbate crowds every other": "none", "rev-vdW-DF2, if a metal atom can join or leave the film with one halogen, as at a kink": "none", "self-limited growth, without the window's other conditions": {"rev-vdW-DF2": "50 to 175 °C", "r²SCAN+rVV10": "225 to 250 °C", "optB88-vdW": "none", "RPBE": "none"}}}